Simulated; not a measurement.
{"material": "amorphous SiO₂/largely crystalline HfO₂ with an oxide layer of 75% Ti and 25% Dy", "family": "dipole layers between amorphous silica and largely crystalline hafnia", "design": {"dopant": "Dy", "codopant": "Ti", "share": 75}, "added_cations_1e14_per_cm2": {"Dy": 1.81, "Ti": 5.44}, "method": "Learned potentials made this structure. NEP89 quenched the two films, and PET-MAD relaxed them, and then, with every mass set to 25 u, melted the middle of the stack at 5000 K, held it at 3200 K for 4.5 ps, cooled it to 1400 K in 9 ps and then to 100 K, and relaxed it. r²SCAN in our DFT code at 500 eV (PAW, Γ point, dipole correction) then relaxed it for up to 12 steps, towards 0.12 eV/Å. Atoms tagged 0 stayed where the potentials put them, and those tagged 2 moved as one body. The undoped stacks' and crystalline oxides' values were calculated beforehand in our DFT code, with the same PAW files. A threshold shift is the vacuum step of a blank, which is the same stack with a layer of HfO₂, less this stack's. The learned potential is poor for open 4f shells, so it melted Y in place of Dy, and only the DFT relaxation tells the two apart. There Dy is trivalent, with its 4f electrons held in the core, so their levels are left out of the gap.", "check_against_measurements": "This method missed its check: for six elements, differences between mean shifts were 0.32 V off, where 0.25 was allowed and predicting no change gives 0.44. That supports a large change's direction, and not its size. The other quantities are unchecked. Measured with Dy alone, in other stacks: about −0.25 V from a 1 nm cap, of which an unknown share reached the interface (Van Elshocht et al., Journal of Vacuum Science and Technology B 27, 209, 2009). Measured with Ti alone, in other stacks: about +0.25 V for 1 nm of its oxide (Maeng et al., Applied Physics Letters 96, 082905, 2010).", "limits": "There is no silicon channel, gate metal or fixed charge, and the layer was put at the interface by hand. The potentials have no explicit long-range electrostatics. PET-MAD's energies favour large dipoles more than r²SCAN's do, so it probably exaggerates differences between layers. The slab's free faces can set its gap. The melt's height is fixed by an assumed volume for each oxide, which the added thickness mostly repeats.", "note": "This is one small glass. Its step scatters from glass to glass by 0.6 to 1.2 V, depending on the layer, so only the mean of many is a prediction. A state's shares are as our DFT code divides it among the atoms, and another division would give other shares.", "caution": "Some of these results are doubtful; see the notes after them.", "zero_of_the_shifts": "The blank only adds HfO₂ to HfO₂, which should shift nothing, yet its vacuum step lies 0.26 ± 0.05 V from that of the stack with no layer, for an unknown cause. So the zero of these shifts is unsure by about that much, and those from the blank were mostly more negative than the measured ones. This layer's mean shift is negative from the blank and positive from the stack with no layer, so the calculation doesn't show which way it moves a threshold.", "threshold_shift_of_all_cells_V": {"mean": -0.011, "standard_error": 0.064, "cells": 127, "mean_from_the_stack_with_no_layer": 0.257}, "r2SCAN": {"vacuum_step_hafnia_less_silica_eV": -1.609, "slab_gap_eV": 3.207, "highest_filled_state_shares": {"Si": 0.01, "O": 0.95, "Hf": 0.04, "Ti": 0.0, "Dy": 0.0}, "lowest_empty_state_shares": {"Si": 0.0, "O": 0.21, "Hf": 0.02, "Ti": 0.77, "Dy": 0.0}, "threshold_shift_V": -0.304, "largest_force_left_eV_per_angstrom": 0.113, "dopants": {"Dy": {"effective_coordination_number": 6.07, "oxygen_bond_angstrom": 2.296, "share_of_its_oxygens_on_Si": 0.25, "share_of_its_oxygens_on_Hf": 0.75}, "Ti": {"effective_coordination_number": 4.67, "oxygen_bond_angstrom": 1.887, "share_of_its_oxygens_on_Si": 0.45, "share_of_its_oxygens_on_Hf": 0.4}}, "Si_O_Si_bridges": 41, "oxygens_on_one_Si": 14, "O_O_bonds": 0}, "structure_from_the_learned_potentials": {"cell_angstrom": [10.5, 10.5, 29.0], "elements": "Si Si O O O O Si Si O Si Si Si O O Si O O O O O Si Si Si O Si Si O O Si Si O Si O O O O O Si Si O O O O O O O O O O O Si O Si O O O Si O O O Si O O O O O O O O Si Si O O O O O O O O Hf Hf O Hf Hf O O Hf O O Hf Hf O O O Hf O O O O O O O Hf O O Hf Hf Hf Hf O O Hf Hf O O O Hf Hf O O O O O O Hf O O Hf Hf O O O O Hf O O Hf O O O Hf O Hf O O O Ti O Ti Ti O O O O Ti O Ti O Ti Dy O O O Dy O O O", "tags": "01010001011101111101010101100000111011110001101110110101101000011001101012222211222222211221121212121111111222211221222111212212121221111122111111111111111111111111111", "positions_angstrom": [[0.085, 1.847, 6.281], [1.004, 8.102, 9.29], [5.733, 1.923, 8.944], [9.867, 2.388, 12.776], [9.48, 2.924, 5.65], [9.494, 8.159, 6.221], [8.336, 3.964, 6.277], [2.046, 8.57, 12.066], [6.788, 7.422, 5.992], [3.03, 3.043, 11.19], [6.913, 1.429, 9.977], [5.625, 2.579, 12.292], [6.843, 3.628, 5.702], [6.858, 2.413, 11.28], [4.811, 7.892, 11.157], [3.058, 4.334, 12.175], [6.219, 8.28, 11.75], [9.374, 6.614, 13.147], [8.656, 5.58, 6.173], [2.869, 8.076, 15.198], [0.212, 9.227, 6.572], [0.117, 3.184, 11.565], [4.4, 2.756, 8.549], [0.296, 4.66, 12.234], [8.275, 7.118, 6.653], [8.744, 7.184, 9.765], [1.303, 8.894, 10.674], [4.267, 8.167, 5.21], [3.259, 9.254, 5.96], [3.869, 7.798, 8.328], [1.657, 8.867, 5.849], [5.261, 3.991, 5.964], [8.093, 9.49, 13.002], [8.098, 6.003, 10.701], [1.708, 7.034, 12.533], [4.216, 2.88, 5.338], [1.606, 9.517, 13.293], [5.534, 1.962, 15.285], [7.473, 9.286, 11.545], [3.502, 3.434, 9.699], [1.594, 2.156, 5.732], [10.28, 0.24, 6.085], [2.362, 7.375, 8.756], [4.828, 8.09, 9.567], [2.568, 5.569, 17.072], [8.092, 7.309, 8.274], [8.34, 1.526, 9.249], [4.204, 2.046, 11.693], [5.703, 1.816, 13.687], [3.715, 9.208, 7.531], [8.039, 0.757, 16.333], [6.78, 10.479, 10.653], [5.203, 6.975, 5.889], [8.545, 8.591, 10.531], [8.313, 3.641, 7.858], [8.798, 9.845, 16.193], [1.514, 8.933, 14.822], [0.012, 2.103, 7.883], [10.356, 6.982, 9.548], [4.516, 6.73, 7.329], [3.172, 1.799, 6.009], [5.078, 5.465, 5.264], [3.427, 1.845, 7.62], [1.541, 2.46, 11.248], [9.867, 3.393, 10.137], [3.462, 0.288, 5.453], [4.916, 3.97, 7.576], [5.641, 4.211, 12.461], [0.271, 7.895, 14.89], [9.313, 2.744, 8.751], [4.356, 5.221, 12.531], [0.502, 9.185, 8.191], [2.806, 0.616, 18.115], [4.344, 4.291, 21.977], [1.867, 2.535, 23.735], [4.676, 6.04, 23.789], [9.926, 2.533, 23.79], [1.868, 6.038, 23.736], [8.868, 2.082, 15.838], [9.402, 2.599, 18.463], [3.234, 9.537, 22.262], [7.116, 9.539, 23.734], [5.821, 7.786, 23.364], [0.57, 4.283, 23.364], [4.344, 0.788, 21.978], [1.816, 7.788, 21.776], [0.569, 7.784, 23.363], [2.953, 5.883, 19.992], [5.684, 9.574, 20.117], [0.572, 0.784, 23.365], [8.484, 9.536, 22.262], [7.938, 6.285, 16.035], [5.671, 6.124, 19.854], [9.596, 0.785, 21.977], [4.227, 2.436, 18.495], [7.066, 7.784, 21.776], [8.26, 9.676, 20.061], [1.867, 9.536, 23.735], [0.431, 9.539, 19.859], [7.118, 6.039, 23.736], [8.259, 2.423, 20.127], [2.93, 9.644, 20.2], [6.696, 4.346, 19.69], [6.536, 0.774, 15.786], [5.713, 2.527, 19.963], [1.445, 7.715, 19.594], [1.568, 4.299, 19.56], [3.233, 6.04, 22.262], [5.819, 0.786, 23.364], [4.676, 9.536, 23.789], [7.114, 2.536, 23.734], [4.229, 9.54, 18.688], [9.498, 9.489, 18.331], [9.927, 6.034, 23.787], [1.816, 4.287, 21.779], [7.982, 4.163, 13.784], [8.483, 2.534, 22.263], [8.484, 6.035, 22.262], [4.674, 2.54, 23.79], [5.331, 0.735, 18.231], [2.975, 2.526, 20.09], [10.247, 4.613, 15.072], [9.594, 4.282, 21.978], [8.02, 0.961, 17.988], [3.234, 2.539, 22.262], [7.066, 0.786, 21.778], [0.398, 2.653, 19.878], [5.819, 4.288, 23.365], [6.441, 5.352, 15.224], [7.064, 4.288, 21.779], [8.141, 6.053, 20.069], [1.816, 0.789, 21.777], [9.595, 7.786, 21.975], [6.852, 7.84, 19.692], [4.023, 1.664, 15.887], [5.98, 3.44, 15.72], [6.796, 0.791, 19.726], [1.972, 5.307, 14.704], [4.345, 7.788, 21.975], [9.926, 9.534, 23.789], [1.458, 0.79, 19.69], [7.992, 4.112, 18.17], [4.276, 6.264, 18.369], [5.419, 7.988, 18.196], [0.088, 0.887, 18.074], [4.977, 6.224, 16.366], [3.319, 6.367, 15.476], [0.43, 5.928, 19.682], [7.974, 5.636, 12.526], [1.362, 4.22, 16.267], [1.575, 10.265, 15.757], [4.44, 5.74, 14.048], [0.147, 7.89, 17.99], [2.388, 3.103, 17.621], [0.614, 5.948, 13.475], [4.536, 6.322, 11.404], [2.231, 1.333, 16.372], [3.636, 8.737, 11.861], [9.413, 3.168, 14.396], [8.557, 8.126, 14.64], [1.248, 2.552, 15.424], [8.095, 8.017, 18.164], [2.943, 7.923, 18.279], [9.198, 6.095, 18.034], [4.98, 4.277, 18.322], [0.13, 4.212, 17.728], [6.893, 6.556, 13.583]]}, "structure_after_r2SCAN": {"cell_angstrom": [10.5, 10.5, 29.0], "elements": "Si Si O O O O Si Si O Si Si Si O O Si O O O O O Si Si Si O Si Si O O Si Si O Si O O O O O Si Si O O O O O O O O O O O Si O Si O O O Si O O O Si O O O O O O O O Si Si O O O O O O O O Hf Hf O Hf Hf O O Hf O O Hf Hf O O O Hf O O O O O O O Hf O O Hf Hf Hf Hf O O Hf Hf O O O Hf Hf O O O O O O Hf O O Hf Hf O O O O Hf O O Hf O O O Hf O Hf O O O Ti O Ti Ti O O O O Ti O Ti O Ti Dy O O O Dy O O O", "tags": "01010001011101111101010101100000111011110001101110110101101000011001101012222211222222211221121212121111111222211221222111212212121221111122111111111111111111111111111", "positions_angstrom": [[0.085, 1.847, 6.281], [1.016, 8.126, 9.29], [5.733, 1.923, 8.944], [9.864, 2.541, 12.793], [9.48, 2.924, 5.65], [9.494, 8.159, 6.221], [8.336, 3.964, 6.277], [2.071, 8.759, 12.008], [6.788, 7.422, 5.992], [3.082, 3.116, 11.225], [6.936, 1.467, 9.94], [5.747, 2.77, 12.199], [6.843, 3.628, 5.702], [6.946, 2.525, 11.176], [4.81, 8.038, 11.142], [3.122, 4.429, 12.177], [6.235, 8.355, 11.743], [9.396, 6.834, 13.121], [8.656, 5.58, 6.173], [2.926, 8.351, 15.056], [0.212, 9.227, 6.572], [0.136, 3.285, 11.563], [4.4, 2.756, 8.549], [0.3, 4.786, 12.212], [8.275, 7.118, 6.653], [8.748, 7.233, 9.765], [1.319, 9.013, 10.611], [4.267, 8.167, 5.21], [3.259, 9.254, 5.96], [3.869, 7.798, 8.328], [1.657, 8.867, 5.849], [5.261, 3.991, 5.964], [8.117, 9.64, 12.951], [8.117, 6.069, 10.721], [1.727, 7.232, 12.492], [4.216, 2.88, 5.338], [1.618, 9.748, 13.197], [5.549, 2.201, 15.18], [7.482, 9.37, 11.515], [3.515, 3.44, 9.705], [1.594, 2.156, 5.732], [10.28, 0.24, 6.085], [2.362, 7.375, 8.756], [4.849, 8.124, 9.544], [2.57, 6.019, 16.972], [8.092, 7.309, 8.274], [8.362, 1.504, 9.211], [4.297, 2.17, 11.742], [5.97, 2.14, 13.632], [3.715, 9.208, 7.531], [8.03, 1.119, 16.276], [6.752, 10.545, 10.646], [5.203, 6.975, 5.889], [8.535, 8.657, 10.498], [8.313, 3.641, 7.858], [8.845, 10.242, 16.135], [1.547, 9.211, 14.746], [0.012, 2.103, 7.883], [10.364, 7.022, 9.581], [4.516, 6.73, 7.329], [3.172, 1.799, 6.009], [5.078, 5.465, 5.264], [3.427, 1.845, 7.62], [1.578, 2.566, 11.322], [9.887, 3.405, 10.128], [3.462, 0.288, 5.453], [4.916, 3.97, 7.576], [5.736, 4.411, 12.265], [0.3, 8.194, 14.875], [9.313, 2.744, 8.751], [4.412, 5.334, 12.51], [0.502, 9.185, 8.191], [2.74, 1.103, 17.953], [4.275, 4.813, 21.881], [1.798, 3.058, 23.638], [4.608, 6.563, 23.692], [9.857, 3.055, 23.693], [1.799, 6.56, 23.639], [8.827, 2.483, 15.834], [9.366, 3.069, 18.372], [3.165, 10.06, 22.166], [7.047, 10.061, 23.637], [5.752, 8.309, 23.267], [0.501, 4.805, 23.268], [4.275, 1.311, 21.882], [1.747, 8.31, 21.68], [0.5, 8.306, 23.267], [2.883, 6.397, 19.896], [5.62, 10.091, 19.996], [0.503, 1.306, 23.268], [8.416, 10.058, 22.165], [7.972, 6.615, 16.031], [5.609, 6.658, 19.769], [9.527, 1.307, 21.88], [4.204, 2.974, 18.393], [6.998, 8.306, 21.68], [8.195, 10.161, 19.985], [1.798, 10.058, 23.638], [0.39, 10.039, 19.801], [7.049, 6.561, 23.64], [8.213, 2.915, 20.029], [2.892, 10.184, 20.085], [6.648, 4.866, 19.596], [6.526, 1.019, 15.746], [5.667, 3.039, 19.885], [1.411, 8.241, 19.512], [1.446, 4.87, 19.575], [3.164, 6.562, 22.166], [5.75, 1.309, 23.268], [4.607, 10.059, 23.692], [7.045, 3.058, 23.637], [4.182, 10.059, 18.558], [9.463, 9.957, 18.281], [9.858, 6.556, 23.69], [1.747, 4.809, 21.682], [8.04, 4.402, 13.83], [8.414, 3.056, 22.166], [8.415, 6.557, 22.165], [4.605, 3.062, 23.694], [5.276, 1.275, 18.124], [2.902, 3.071, 19.93], [10.275, 4.997, 15.015], [9.525, 4.805, 21.882], [7.985, 1.374, 17.921], [3.165, 3.061, 22.165], [6.997, 1.308, 21.681], [0.348, 3.147, 19.794], [5.75, 4.81, 23.269], [6.497, 5.583, 15.278], [6.995, 4.81, 21.682], [8.074, 6.544, 19.976], [1.748, 1.311, 21.681], [9.526, 8.308, 21.878], [6.795, 8.357, 19.584], [3.981, 1.798, 15.457], [5.878, 3.657, 15.787], [6.735, 1.303, 19.631], [2.044, 5.543, 14.604], [4.276, 8.311, 21.879], [9.857, 10.056, 23.692], [1.419, 1.294, 19.569], [7.965, 4.594, 18.08], [4.241, 6.787, 18.258], [5.382, 8.506, 18.062], [0.021, 1.354, 18.029], [5.024, 6.606, 16.292], [3.38, 6.64, 15.352], [0.335, 6.465, 19.687], [7.972, 5.816, 12.565], [1.381, 4.594, 16.156], [1.587, 10.554, 15.662], [4.535, 5.759, 14.057], [0.127, 8.365, 17.932], [2.572, 3.461, 17.151], [0.605, 6.137, 13.397], [4.436, 6.511, 11.466], [2.263, 1.692, 16.124], [3.659, 8.962, 11.787], [9.566, 3.417, 14.394], [8.615, 8.396, 14.639], [1.054, 2.864, 15.298], [8.068, 8.478, 18.08], [2.903, 8.427, 18.202], [9.188, 6.562, 17.983], [4.955, 4.804, 18.268], [0.206, 4.662, 17.702], [6.894, 6.741, 13.631]]}, "notes_on_the_results": {"known_limit": "Where our DFT code holds a lanthanide's 4f shell in the core, it uses pslibrary's PAW files with an added f projector. That projector was set by agreement with VASP, so a repeat in VASP isn't wholly independent. "}, "run_times": ["melt and quench of 2 cells with the learned potential PET-MAD, 64 runs (167 atoms): 2,048 to 5,146 s each on 4 vCPUs (AMD EPYC, Intel Xeon).", "r²SCAN relaxation in our DFT code, 127 runs (167 atoms): 100 to 1,174 s each on 16 vCPUs (AMD EPYC, Intel Xeon).", "HSE06 single point in our DFT code, 4 runs (167 atoms): 507 to 1,115 s each on 16 vCPUs (AMD EPYC, Intel Xeon)."]}